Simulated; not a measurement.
{"formula": "Mg4ZnSn", "space_group": "R-3m", "property": "optical response and colour of a metal", "method": {"name": "r²SCAN", "program": "dft", "known_error": "In our tests on 21 metals, its reflectance near 633 nm missed the measured one by 4 percentage points in the median, but by 19 to 28 in copper, TiN and AuAl₂, and in an earlier test by 38 in VN."}, "notes": ["The spectrum is that of independent particles, without local fields or spin–orbit coupling. The free electrons' damping isn't calculated, but taken as 0.1 eV. The transitions between bands are smeared by 0.1 eV, and their lifetimes, which would smooth peaks and dips, are left out.", "A reflectance is a flat surface's at normal incidence, and the colour is that of its mirror reflection in daylight. They and ε are means over polarisations. The film is free-standing and has that mean ε, and the sunlight is AM1.5G. The sphere is far smaller than the wavelength, and a value for a range is a mean over photon energy. The dip is the lowest clear local minimum from 390 to 750 nm, and its place is only rough.", "The lowest plasmon is taken as the first energy at which ε₁ rises through zero with an ε₂ under 2, or under 5 if that zero is sharp. The strongest peak of energy loss can lie far higher. Over 8 eV ε₁ often grazes zero, so the plasmon can be many eV wide, and another zero could have counted. Its energy hasn't been tested against measurement."], "structure": {"cell": {"a": 4.662, "c": 22.971}, "sites": [["Mg", "6c", 0, 0, 0.1201], ["Mg", "6c", 0, 0, 0.3709], ["Zn", "3a", 0, 0, 0], ["Sn", "3b", 0, 0, 0.5]], "relaxed_in": "r²SCAN", "starting_structure": "a calculated one from the Alexandria database"}, "values": {"unscreened_plasma_energy_of_free_electrons_eV": 5.25, "polarisation_of_plasmon_and_onset": "none, as they are those of the mean ε", "lowest_plasmon_eV": 11.59, "interband_onset_eV": null, "reflectance_percent": {"450 nm": 63, "550 nm": 44, "633 nm": 28, "650 nm": 26}, "permittivity_at_633_nm": {"ε1": 6.8, "ε2": 5.7}, "dip_in_reflectance": {"wavelength_nm": 660, "reflectance_percent": 25}, "interband_ε2": {"0.5 eV": 65, "0.75 eV": 32, "1 eV": 16, "1.25 eV": 10, "1.5 eV": 7.3, "2 eV": 5.9, "3 eV": 20, "5 eV": 3.1}, "colour_CIELAB": {"L*": 72, "a*": -5, "b*": -20, "C*": 21}, "sunlight_absorbed_by_an_opaque_piece_percent": 40, "daylight_through_a_10_nm_film_percent": 29, "width_of_hyperbolic_range_eV": 0.0, "absorption_of_a_small_sphere_in_water_um2_per_um3": {"400 to 700 nm": 9.8, "700 to 1350 nm": 12}, "mean_interband_ε2_from_800_to_2500_nm": 23}, "ground_state": {"method": "r²SCAN", "program": "dft", "energy_above_hull_meV_per_atom": 95, "magnetic_order": "none"}, "notes_on_the_results": {"notes": ["The mean ε₁ first rises through zero at 1.76 eV, but with an ε₂ of 5.4 that is too damped to count as a plasmon. The lowest zero that is sharp, or has little loss, is the plasmon at 11.59 eV.", "Up to 8 eV, the mean ε₂ of the transitions between bands has local peaks of 66 at 0.5 eV and 28 at 2.7 eV. It is already over 1 at 0.3 eV, the lowest energy that is looked at, so no onset is given. A clear window, in which it stays under 1 just above the plasmon, is looked for only where the plasmon lies under 5 eV.", "At 633 nm, depending on the polarisation, it reflects 26% across c and 32% along c, a contrast of 7 points by the unrounded values.", "Between 0.5 and 5 eV, a small sphere of it in water absorbs with its most prominent peak at 1.68 eV, where its cross-section for each volume is 29 μm² per μm³ and ε is −2.6 + 5.8i. By 5 eV that cross-section has risen further, to 139. The sphere's plasmon needs ε₁ near −3.5 and a small ε₂.", "From 2.44 eV to 2.78 eV, ε₁ is negative for one polarisation and positive for another. But to count as hyperbolic it has to be larger in size than ε₂ in both, and no such range is 0.05 eV wide. Within that stretch it comes nearest at 2.60 eV, where ε is 13 + 27i across c and −14 + 29i along c."]}, "run_times": {"this_property": ["r²SCAN single point with independent-particle optics (6 atoms, 500 k-points, 75 bands, k·p interpolation between the k-points): 45 s on 4 vCPUs (AMD EPYC)."]}}